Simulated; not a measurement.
{"formula": "La6Pt4Sn", "space_group": "Cmcm", "property": "Mössbauer parameters", "of": {"nucleus": "119Sn"}, "method": {"name": "r²SCAN", "program": "dft", "known_error": "In our tests its isomer shifts missed 27 measured ones by 0.12 mm/s on average, and its splittings were typically a quarter off, and too large for tin(II)."}, "notes": ["The parameters are for atoms at rest. Velocities are for the γ ray of 23.87 keV. The splitting has the sign of eQVzz, for the excited level's tabulated quadrupole moment Q of −132 mb (Stone, IAEA, INDC(NDS)-0833, 2021).", "The hyperfine field rests on the calculated magnetic order, leaves out its orbital and dipolar parts, and isn't given as a value. At Sb in Pd₂MnSb it was 15% too large (Phys. Rev. C 13, OSTI 7362589).", "The isomer shift is against CaSnO₃ or SnO₂, from the density at the nucleus by a straight line that is fitted to the measured shifts of 27 sites. How well it ranks similar crystals hasn't been tested.", "Spin–orbit coupling is left out, which can move the gradients at and beside Pt and Sn. In our tests it moved some heavy elements' by next to nothing, and Bi's in Bi₂Se₃ by over half.", "The gradients are those of the magnetic state, whose order, uneven filling of the orbitals or slight distortion can give a site a gradient or an asymmetry that the structure's symmetry forbids.", "The remaining notes are on the crystal's structure and ground state.", "r²SCAN can give a metal moments that are too large, or that the real one lacks, and can choose the wrong order."], "caution": "The crystal's structure or ground state is in some doubt; see the notes after the results.", "values": {"sites": {"Sn": {"isomer_shift_mm_per_s": 1.95, "quadrupole_splitting_mm_per_s": 0.68, "Vzz_1e21_V_per_m2": -8.07, "asymmetry": 0.25, "Vzz_axis": "along a", "contact_hyperfine_field_T": null}}}, "structure": {"cell": {"a": 4.37, "b": 14.103, "c": 21.386}, "sites": [["La", "4a", 0, 0, 0], ["La", "4c", 0, 0.1721, 0.25], ["La", "8f", 0, 0.2679, 0.5853], ["La", "8f", 0, 0.4601, 0.1582], ["Pt", "8f", 0, 0.0967, 0.124], ["Pt", "8f", 0, 0.3623, 0.0411], ["Sn", "4c", 0, 0.8441, 0.25]], "relaxed_in": "r²SCAN", "starting_structure": "a calculated one from the Alexandria database"}, "ground_state": {"method": "r²SCAN", "program": "dft", "energy_above_hull_meV_per_atom": 44, "magnetic_order": "ferromagnetic", "kind_of_order_is_decided_in_this_method": false}, "notes_on_the_results": {"notes": ["At Sn the calculation gives a contact hyperfine field of +2.5 T, counted as positive along the crystal's net spin moment.", "By Löwdin's projections, Sn's valence shell holds 1.43 s and 3.21 p electrons, of which the p orbital along the axis of Vzz holds 1.07 electrons, and the two across it 1.07 each on average. These counts move charge from anions to cations, so they compare only between sites with like neighbours, and to about 0.03 electron. In our tests an imbalance of under 0.2 electron followed the gradient poorly. In a few test crystals an s electron was worth about +3.6 mm/s of shift, and a p electron −0.4.", "The remaining notes are on the crystal's structure and ground state.", "The magnetic order is undecided, since a rougher run with opposed spins, which are slight within the atomic spheres, ended near or below parallel spins and wasn't followed up."]}, "run_times": {"this_property": ["r²SCAN single point with electric field gradients, 2 runs (22 atoms, spin-polarised): 4.0 min (160 k-points) and 5.8 min (300 k-points) on 16 vCPUs (Intel Xeon).", "r²SCAN single point (22 atoms, 160 k-points, spin-polarised): 3.3 min on 16 vCPUs (AMD EPYC).", "Together these used 3.5 vCPU-hours."]}}